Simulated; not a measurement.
{"formula": "Fe4NiIr7", "space_group": "P-3m1", "property": "electric field gradients and quadrupole couplings", "method": {"name": "r²SCAN", "program": "dft", "known_error": "In our tests on 74 crystals, none a known magnet or with a U, 83 quadrupole couplings lay typically 10% from the measured ones, but small ones can be far off, and in four salts with nearly degenerate d orbitals Fe's Mössbauer splittings were mostly 1.6 to 3 times too large."}, "notes": ["Spin–orbit coupling is left out, which can move the gradients at and beside Ir. In our tests it moved some heavy elements' by next to nothing, and Bi's in Bi₂Se₃ by over half.", "The gradients are those of the magnetic state, whose order, uneven filling of the orbitals or slight distortion can give a site a gradient or an asymmetry that the structure's symmetry forbids. An NQR line leaves out the hyperfine field of that order, which would split it.", "The remaining notes are on the crystal's structure and ground state.", "r²SCAN puts the magnetic metals Cr, Fe and Co too low in energy beside many of their compounds, so one that has been made can seem unstable, most of all where that element is among its competing phases.", "r²SCAN can give a metal moments that are too large, or that the real one lacks, and can choose the wrong order."], "caution": "Some of these results are doubtful; see the notes after them.", "structure": {"cell": {"a": 2.691, "c": 25.615}, "sites": [["Fe", "2d", "1/3", "2/3", 0.1636], ["Fe", "2d", "1/3", "2/3", 0.4173], ["Ni", "1a", 0, 0, 0], ["Ir", "1b", 0, 0, 0.5], ["Ir", "2c", 0, 0, 0.2453], ["Ir", "2d", "1/3", "2/3", 0.6646], ["Ir", "2d", "1/3", "2/3", 0.9186]], "relaxed_in": "r²SCAN", "starting_structure": "a calculated one from the Alexandria database"}, "values": {"sites": null}, "ground_state": {"method": "r²SCAN", "program": "dft", "energy_above_hull_meV_per_atom": 91, "magnetic_order": "ferrimagnetic"}, "notes_on_the_results": {"notes": ["The gradients are for atoms at rest. Vzz is the tensor's principal value of largest size, in 10²¹ V/m², and η its asymmetry. C_Q is the size of eQVzz/h, for ¹⁹¹Ir, which has spin 3/2 and Q = +816 mb (Stone, IAEA, INDC(NDS)-0833, 2021). A site's number counts its element's sites in the structure's order. None is given as a value, since a gradient at Ir didn't settle.", "At Ir1, Vzz = +8.43 along c and η = 0, so ¹⁹¹Ir has C_Q = 166 MHz and its NQR line at 83.1 MHz.", "The gradient at Ir2 didn't settle, since its Vzz of about +1.55 changes by 0.39 on a coarser mesh of k-points.", "The gradient at Ir3 didn't settle, since its Vzz of about +1.05 changes by 0.38 on a coarser mesh of k-points.", "At Ir4, Vzz = −0.38 to +7.68 along c and η = 0, so ¹⁹¹Ir has C_Q = 7 to 152 MHz and its NQR line at 3.7 to 75.8 MHz.", "By Löwdin's projections, Ir1's d orbitals hold 8.03 electrons, and dxy + dx²−y² − (dxz + dyz)/2 − dz² is −0.20, with z along the axis of Vzz; Ir4's d orbitals hold 8.00 electrons, and dxy + dx²−y² − (dxz + dyz)/2 − dz² is −0.19, with z along the axis of Vzz. These counts move charge from anions to cations, so they compare only between sites with like neighbours, and to about 0.03 electron. A positive imbalance makes Vzz more positive, but uneven p orbitals, which aren't counted, often outweigh it.", "Vzz at other sites: Fe1 −2.99, Fe2 −2.77, Ni −1.18.", "At another element's site that isn't called unsure, a coarser mesh of k-points may change the gradient by up to a quarter, or by 0.04 × 10²¹ V/m² where it is small.", "The remaining notes are on the crystal's structure and ground state.", "In its magnetic order, a distortion shifts atoms by up to 0.02 Å, which is averaged out in the structure that is given."]}, "run_times": {"this_property": ["r²SCAN single point with electric field gradients, 2 runs (12 atoms, spin-polarised, 800 eV cutoff): 3.7 min (648 k-points) and 14 min (1,152 k-points) on 16 vCPUs (Intel Xeon).", "r²SCAN single point (12 atoms, 648 k-points, spin-polarised): 2.3 min on 16 vCPUs (Intel Xeon).", "Together these used 5.4 vCPU-hours."]}}